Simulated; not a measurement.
{"formula": "Sc3Ni4Si4", "space_group": "Immm", "property": "plasma frequency and Fermi velocity", "method": {"name": "r²SCAN", "program": "The DFT code and BoltzTraP2 26.3.1", "known_error": "In our tests on 28 metals, its plasma frequencies missed the measured ones by 13% in the median and were mostly too high, most of all in the magnets Fe and FeSn, at 1.7 and 2.6 times the measured."}, "notes": ["BoltzTraP2 interpolated the bands from 560 irreducible k-points. The sums over the Fermi surface are at 300 K, without spin–orbit coupling. The plasma frequency is Drude's, unscreened. All electrons are taken to have one mean free path λ, which isn't calculated. Correlations that make electrons heavier are left out."], "values": {"plasma_frequency_eV": 2.72, "rms_fermi_velocity_1e5_m_per_s": 3.08, "resistivity_times_mean_free_path_1e-16_ohm_m2": 22.6, "lowest_plasma_frequency_eV": 2.01, "highest_plasma_frequency_eV": 3.32, "resistivity_times_mean_free_path_along_best_axis_1e-16_ohm_m2": 16.9, "resistivity_times_mean_free_path_along_worst_axis_1e-16_ohm_m2": 33.9}, "structure": {"cell": {"a": 3.831, "b": 6.435, "c": 12.578}, "sites": [["Sc", "2a", 0, 0, 0], ["Sc", "4j", 0.5, 0, 0.3739], ["Ni", "8l", 0, 0.3036, 0.3229], ["Si", "4h", 0, 0.1894, 0.5], ["Si", "4i", 0, 0, 0.2198]], "relaxed_in": "r²SCAN", "starting_structure": "a calculated one from the Materials Project"}, "ground_state": {"method": "r²SCAN", "program": "dft", "energy_above_hull_meV_per_atom": 0, "magnetic_order": "none"}, "notes_on_the_results": {"notes": ["The plasma frequency is 3.32 eV along a, 2.65 along c and 2.01 along b, with a root mean square of 2.72.", "The resistivity times λ is 16.9 × 10⁻¹⁶ Ω m² along a, 22.8 along c and 33.9 along b, with a harmonic mean of 22.6."]}, "run_times": {"this_property": ["r²SCAN single point with band energies, 5 runs (11 atoms, 288 k-points): from 9 s (bands at 93 k-points) to 32 s (bands at 560 k-points) on 16 vCPUs, summing to 87 s.", "BoltzTraP2, band interpolation and Boltzmann transport, 3 runs (11 atoms, 6 bands): from 3 s (221 irreducible k-points) to 4 s (560 irreducible k-points) on 4 vCPUs (Intel Xeon), summing to 11 s.", "Together these used 24 vCPU-minutes."]}}